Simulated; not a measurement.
{"formula": "Ti5NbC5", "space_group": "C2/m", "property": "optical response and colour of a metal", "method": {"name": "r²SCAN", "program": "dft", "known_error": "In our tests on 21 metals, its reflectance near 633 nm missed the measured one by 4 percentage points in the median, but by 19 to 28 in copper, TiN and AuAl₂, and in an earlier test by 38 in VN."}, "notes": ["The spectrum is that of independent particles, without local fields or spin–orbit coupling. The free electrons' damping isn't calculated, but taken as 0.1 eV. The transitions between bands are smeared by 0.1 eV, and their lifetimes, which would smooth peaks and dips, are left out.", "A reflectance is a flat surface's at normal incidence, and the colour is that of its mirror reflection in daylight. They and ε are means over polarisations. The film is free-standing and has that mean ε, and the sunlight is AM1.5G. The sphere is far smaller than the wavelength, and a value for a range is a mean over photon energy.", "The lowest plasmon is taken as the first energy at which ε₁ rises through zero with an ε₂ under 2, or under 5 if that zero is sharp. The strongest peak of energy loss can lie far higher. Over 8 eV ε₁ often grazes zero, so the plasmon can be many eV wide, and another zero could have counted. Its energy hasn't been tested against measurement."], "structure": {"cell": {"a": 9.738, "b": 4.353, "c": 6.166, "beta": 108.46}, "sites": [["Ti", "2a", 0, 0, 0], ["Ti", "4i", 0.3221, 0, 0.1695], ["Ti", "4i", 0.3288, 0, 0.6532], ["Nb", "2c", 0, 0, 0.5], ["C", "2d", 0, 0.5, 0.5], ["C", "4i", 0.1683, 0, 0.3298], ["C", "4i", 0.1684, 0, 0.8395]], "relaxed_in": "r²SCAN", "starting_structure": "a calculated one from the Alexandria database"}, "values": {"unscreened_plasma_energy_of_free_electrons_eV": 3.34, "least_unscreened_plasma_energy_over_polarisations_eV": 3.21, "polarisation_of_plasmon_and_onset": "none, as they are those of the mean ε", "lowest_plasmon_eV": 22.55, "interband_onset_eV": null, "reflectance_percent": {"450 nm": 44, "550 nm": 45, "633 nm": 50, "650 nm": 51}, "permittivity_at_633_nm": {"ε1": 1.5, "ε2": 17}, "interband_ε2": {"0.5 eV": 41, "0.75 eV": 29, "1 eV": 24, "1.25 eV": 23, "1.5 eV": 26, "2 eV": 16, "3 eV": 14, "5 eV": 10}, "colour_CIELAB": {"L*": 73, "a*": 3, "b*": 2, "C*": 4}, "sunlight_absorbed_by_an_opaque_piece_percent": 48, "daylight_through_a_10_nm_film_percent": 29, "width_of_hyperbolic_range_eV": 0.0, "absorption_of_a_small_sphere_in_water_um2_per_um3": {"400 to 700 nm": 14, "700 to 1350 nm": 5.2}, "mean_interband_ε2_from_800_to_2500_nm": 27}, "ground_state": {"method": "r²SCAN", "program": "dft", "energy_above_hull_meV_per_atom": 32, "magnetic_order": "none"}, "notes_on_the_results": {"notes": ["The free electrons' plasma energy is 3.34 eV (3.5 at 15° from a, 3.2 at 33° from c and 3.2 along b). The mean ε₁ first rises through zero at 0.85 eV, but with an ε₂ of 27 that is too damped to count as a plasmon. The lowest zero that is sharp, or has little loss, is the plasmon at 22.55 eV.", "The mean ε₂ of the transitions between bands is already over 1 at 0.3 eV, the lowest energy that is looked at, so no onset is given. A clear window, in which it stays under 1 just above the plasmon, is looked for only where the plasmon lies under 5 eV.", "At 633 nm, by axis, ε is −1.4 + 18i at 37° from c, 1.6 + 18i along b and 4.3 + 15i at 19° from a. Depending on the polarisation, the reflectance runs from 44 to 54%, a contrast of 9 points by the unrounded values.", "The absorption of a small sphere of it in water has no strong, clear peak between 0.5 and 5 eV, but rises to 43 μm² per μm³ by 5 eV. The sphere's plasmon needs ε₁ near −3.5 and a small ε₂.", "From 5.42 eV to 5.97 eV, ε₁ is negative for one polarisation and positive for another, and that is the widest of several such stretches. But to count as hyperbolic it has to be larger in size than ε₂ in both, and no such range is 0.05 eV wide. Within that stretch it comes nearest at 5.52 eV, where ε is −0.72 + 10i along b and 0.68 + 9.8i at 5° from a."]}, "run_times": {"this_property": ["r²SCAN single point with independent-particle optics (11 atoms, 480 k-points, 71 empty bands): 9.7 min on 16 vCPUs (AMD EPYC)."]}}